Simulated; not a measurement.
{"formula": "In4Se3", "space_group": "Pnnm", "property": "effective masses", "method": {"name": "r²SCAN+rVV10 without spin–orbit coupling or phonons, as the bare bands' conductivity masses, averaged over each edge's carriers at 300 K", "program": "The DFT code and BoltzTraP2 26.3.1", "known_error": "In our tests against HSE06 with spin–orbit coupling, r²SCAN's mean masses were 8% off for the electrons of 12 semiconductors and 13% off for the holes of nine, which were mostly too light."}, "notes": ["A carrier's mass is the harmonic mean over directions.", "The distance to the next band is the least at one k-point, among the states within 0.1 eV of the edge.", "Coordinates of k are in the reciprocal axes of the conventional cell."], "caution": "The crystal's structure or ground state is in some doubt; see the notes after the results.", "structure": {"cell": {"a": 12.369, "b": 15.302, "c": 4.099}, "sites": [["In", "4g", 0.0251, 0.1865, 0], ["In", "4g", 0.1048, 0.4253, 0], ["In", "4g", 0.1434, 0.0327, 0], ["In", "4g", 0.1607, 0.7099, 0], ["Se", "4g", 0.3432, 0.4241, 0], ["Se", "4g", 0.3484, 0.0957, 0], ["Se", "4g", 0.3609, 0.7704, 0]], "relaxed_in": "r²SCAN+rVV10", "starting_structure": "a calculated one from the Materials Project"}, "values": {"electron_mass_mₑ": 0.17, "electron_masses_by_direction_mₑ": {"along b": 0.15, "along a": 0.17, "along c": 0.19}, "electron_density_of_states_mass_mₑ": 0.21, "effective_density_of_conduction_states_at_300_K_per_cm3": 2.5e+18, "conduction_bottom_at": "near k = (0, 0.07, 0)", "distance_to_the_next_conduction_band_eV": 0.14, "hole_mass_mₑ": 0.26, "hole_masses_by_direction_mₑ": {"along b": 0.12, "along a": 0.52, "along c": 1.1}, "hole_density_of_states_mass_mₑ": 0.52, "effective_density_of_valence_states_at_300_K_per_cm3": 9.3e+18, "valence_top_at": "Γ", "distance_to_the_next_valence_band_eV": 0.23}, "ground_state": {"method": "r²SCAN+rVV10", "program": "dft", "energy_above_hull_meV_per_atom": 9, "magnetic_order": "none"}, "notes_on_the_results": {"notes": ["The remaining notes are on the crystal's structure and ground state.", "In r²SCAN+rVV10, a gap as narrow as this crystal's is often half the real one, or less."]}, "run_times": {"this_property": ["r²SCAN+rVV10 single point with band energies, 7 runs (28 atoms, 32 k-points): from 13 s (bands at 1 k-point) to 2.1 min (bands at 320 k-points) on 16 vCPUs (AMD EPYC), summing to 8.2 min.", "BoltzTraP2, band interpolation and Boltzmann transport (28 atoms, 6 bands, 462 irreducible k-points): 6 s on 4 vCPUs (AMD EPYC).", "Together these used 2.2 vCPU-hours."]}}